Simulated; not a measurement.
{"series": "Responses to fields and strains: AlN with 8 Zn on cation sites and 8 X on cation sites, in a cell of 48 formula units, as a film at +3% strain", "what_changes": "the element X", "about": "These values are gathered from the members' own records, and the series may have further members that aren't given here. A pair of members is compared in the methods that have both. The methods disagree on it if two put it in opposite orders, each by more than any stated margin, and it's otherwise too close to tell if one is within that margin. Signs are counted likewise. A percentage is null where the mean size is within the margin. Agreement between methods doesn't show that they're right.", "quantities": [{"quantity": "the wurtzite phase's static permittivity along c", "methods_and_checks": ["DFT, for one domain at 0 K, from structures that the learned potential PET-MAD proposed. Each functional has its own relaxations. Against measurements, the static permittivity of stress-free cells in r²SCAN+rVV10 had errors of −35 to +15% (9 values) in AlN and its alloys."], "members": [{"member": "Ti", "r²SCAN+rVV10": 14.11, "r²SCAN": 14.07, "PBEsol": 15.49, "LDA": 15.27}, {"member": "Zr", "r²SCAN+rVV10": 15.68, "r²SCAN": 15.71, "PBEsol": 17.16, "LDA": 16.68}, {"member": "Hf", "r²SCAN+rVV10": 14.82, "r²SCAN": 14.79, "PBEsol": 16.22, "LDA": 15.84}, {"member": "Si", "r²SCAN+rVV10": 10.2, "r²SCAN": 10.23, "PBEsol": 11.01, "LDA": 10.68}], "agreement": {"margin": 0.05, "all methods": {"on_each_member's_sign": {"agree": 4, "disagree": 0}, "on_each_pair's_order": {"agree": 6, "disagree": 0}}, "r²SCAN against r²SCAN+rVV10": {"on_each_member's_sign": {"agree": 4, "disagree": 0}, "on_each_pair's_order": {"agree": 6, "disagree": 0}, "mean_difference": -0.0025, "mean_absolute_difference_as_percent_of_the_mean_size": 0.2, "mean_absolute_difference_in_changes_between_members_as_percent_of_their_mean_size": 1.6}, "PBEsol against r²SCAN+rVV10": {"on_each_member's_sign": {"agree": 4, "disagree": 0}, "on_each_pair's_order": {"agree": 6, "disagree": 0}, "mean_difference": 1.27, "mean_absolute_difference_as_percent_of_the_mean_size": 9.3, "mean_absolute_difference_in_changes_between_members_as_percent_of_their_mean_size": 11.8}, "LDA against r²SCAN+rVV10": {"on_each_member's_sign": {"agree": 4, "disagree": 0}, "on_each_pair's_order": {"agree": 6, "disagree": 0}, "mean_difference": 0.915, "mean_absolute_difference_as_percent_of_the_mean_size": 6.7, "mean_absolute_difference_in_changes_between_members_as_percent_of_their_mean_size": 12.0}}}, {"quantity": "the wurtzite phase's e33, in C/m²", "methods_and_checks": ["DFT, for one domain at 0 K, from structures that the learned potential PET-MAD proposed. Each functional has its own relaxations. Against measurements, the constants e of stress-free cells in r²SCAN+rVV10 had errors of −13 to +24% (14 values) in AlN and its alloys."], "members": [{"member": "Ti", "r²SCAN+rVV10": 2.6, "r²SCAN": 2.48, "PBEsol": 2.8, "LDA": 2.99}, {"member": "Zr", "r²SCAN+rVV10": 2.92, "r²SCAN": 2.85, "PBEsol": 3.14, "LDA": 3.2}, {"member": "Hf", "r²SCAN+rVV10": 3.04, "r²SCAN": 2.95, "PBEsol": 3.23, "LDA": 3.32}, {"member": "Si", "r²SCAN+rVV10": 1.76, "r²SCAN": 1.7, "PBEsol": 1.86, "LDA": 1.93}], "agreement": {"margin": 0.015, "all methods": {"on_each_member's_sign": {"agree": 4, "disagree": 0}, "on_each_pair's_order": {"agree": 6, "disagree": 0}}, "r²SCAN against r²SCAN+rVV10": {"on_each_member's_sign": {"agree": 4, "disagree": 0}, "on_each_pair's_order": {"agree": 6, "disagree": 0}, "mean_difference": -0.085, "mean_absolute_difference_as_percent_of_the_mean_size": 3.3, "mean_absolute_difference_in_changes_between_members_as_percent_of_their_mean_size": 4.8}, "PBEsol against r²SCAN+rVV10": {"on_each_member's_sign": {"agree": 4, "disagree": 0}, "on_each_pair's_order": {"agree": 6, "disagree": 0}, "mean_difference": 0.177, "mean_absolute_difference_as_percent_of_the_mean_size": 6.9, "mean_absolute_difference_in_changes_between_members_as_percent_of_their_mean_size": 8.9}, "LDA against r²SCAN+rVV10": {"on_each_member's_sign": {"agree": 4, "disagree": 0}, "on_each_pair's_order": {"agree": 6, "disagree": 0}, "mean_difference": 0.28, "mean_absolute_difference_as_percent_of_the_mean_size": 10.9, "mean_absolute_difference_in_changes_between_members_as_percent_of_their_mean_size": 15.9}}}, {"quantity": "the wurtzite phase's d33 with its plane clamped, in pm/V", "methods_and_checks": ["DFT, for one domain at 0 K, from structures that the learned potential PET-MAD proposed. Each functional has its own relaxations. Against measurements, the constants d of stress-free cells in r²SCAN+rVV10 had errors of −22 to +28% (9 values) in AlN and its alloys."], "members": [{"member": "Ti", "r²SCAN+rVV10": 12.51, "r²SCAN": 11.68, "PBEsol": 15.27, "LDA": 16.0}, {"member": "Zr", "r²SCAN+rVV10": 14.26, "r²SCAN": 13.89, "PBEsol": 17.14, "LDA": 16.46}, {"member": "Hf", "r²SCAN+rVV10": 15.34, "r²SCAN": 14.84, "PBEsol": 18.17, "LDA": 17.59}, {"member": "Si", "r²SCAN+rVV10": 5.65, "r²SCAN": 5.46, "PBEsol": 6.54, "LDA": 6.43}], "agreement": {"margin": 0.05, "all methods": {"on_each_member's_sign": {"agree": 4, "disagree": 0}, "on_each_pair's_order": {"agree": 6, "disagree": 0}}, "r²SCAN against r²SCAN+rVV10": {"on_each_member's_sign": {"agree": 4, "disagree": 0}, "on_each_pair's_order": {"agree": 6, "disagree": 0}, "mean_difference": -0.472, "mean_absolute_difference_as_percent_of_the_mean_size": 4.0, "mean_absolute_difference_in_changes_between_members_as_percent_of_their_mean_size": 6.7}, "PBEsol against r²SCAN+rVV10": {"on_each_member's_sign": {"agree": 4, "disagree": 0}, "on_each_pair's_order": {"agree": 6, "disagree": 0}, "mean_difference": 2.34, "mean_absolute_difference_as_percent_of_the_mean_size": 19.6, "mean_absolute_difference_in_changes_between_members_as_percent_of_their_mean_size": 19.6}, "LDA against r²SCAN+rVV10": {"on_each_member's_sign": {"agree": 4, "disagree": 0}, "on_each_pair's_order": {"agree": 6, "disagree": 0}, "mean_difference": 2.18, "mean_absolute_difference_as_percent_of_the_mean_size": 18.3, "mean_absolute_difference_in_changes_between_members_as_percent_of_their_mean_size": 26.5}}}, {"quantity": "the wurtzite phase's thickness coupling kt², in %", "methods_and_checks": ["DFT, for one domain at 0 K, from structures that the learned potential PET-MAD proposed. Each functional has its own relaxations. Against measurements, the coupling of stress-free cells in r²SCAN+rVV10 had errors of −4 to +94% (7 values) in AlN and its alloys."], "members": [{"member": "Ti", "r²SCAN+rVV10": 20.7, "r²SCAN": 18.9, "PBEsol": 23.8, "LDA": 26.1}, {"member": "Zr", "r²SCAN+rVV10": 23.1, "r²SCAN": 22.1, "PBEsol": 26.1, "LDA": 26.3}, {"member": "Hf", "r²SCAN+rVV10": 26.2, "r²SCAN": 25.0, "PBEsol": 29.0, "LDA": 29.4}, {"member": "Si", "r²SCAN+rVV10": 9.9, "r²SCAN": 9.3, "PBEsol": 11.1, "LDA": 11.6}], "agreement": {"margin": 0.15, "all methods": {"on_each_member's_sign": {"agree": 4, "disagree": 0}, "on_each_pair's_order": {"agree": 6, "disagree": 0}}, "r²SCAN against r²SCAN+rVV10": {"on_each_member's_sign": {"agree": 4, "disagree": 0}, "on_each_pair's_order": {"agree": 6, "disagree": 0}, "mean_difference": -1.15, "mean_absolute_difference_as_percent_of_the_mean_size": 5.8, "mean_absolute_difference_in_changes_between_members_as_percent_of_their_mean_size": 7.4}, "PBEsol against r²SCAN+rVV10": {"on_each_member's_sign": {"agree": 4, "disagree": 0}, "on_each_pair's_order": {"agree": 6, "disagree": 0}, "mean_difference": 2.53, "mean_absolute_difference_as_percent_of_the_mean_size": 12.6, "mean_absolute_difference_in_changes_between_members_as_percent_of_their_mean_size": 11.5}, "LDA against r²SCAN+rVV10": {"on_each_member's_sign": {"agree": 4, "disagree": 0}, "on_each_pair's_order": {"agree": 6, "disagree": 0}, "mean_difference": 3.38, "mean_absolute_difference_as_percent_of_the_mean_size": 16.9, "mean_absolute_difference_in_changes_between_members_as_percent_of_their_mean_size": 21.6}}}, {"quantity": "the wurtzite phase's C33, in GPa", "methods_and_checks": ["DFT, for one domain at 0 K, from structures that the learned potential PET-MAD proposed. Each functional has its own relaxations. Against measurements, the stiffness of stress-free cells in r²SCAN+rVV10 had errors of −16 to +14% (19 values) in AlN and its alloys."], "members": [{"member": "Ti", "r²SCAN+rVV10": 208.0, "r²SCAN": 212.0, "PBEsol": 184.0, "LDA": 187.0}, {"member": "Zr", "r²SCAN+rVV10": 205.0, "r²SCAN": 205.0, "PBEsol": 183.0, "LDA": 194.0}, {"member": "Hf", "r²SCAN+rVV10": 198.0, "r²SCAN": 199.0, "PBEsol": 178.0, "LDA": 188.0}, {"member": "Si", "r²SCAN+rVV10": 311.0, "r²SCAN": 311.0, "PBEsol": 285.0, "LDA": 300.0}], "agreement": {"margin": 1.5, "all methods": {"on_each_member's_sign": {"agree": 4, "disagree": 0}, "on_each_pair's_order": {"agree": 4, "disagree": 1, "too_close_to_tell": 1}}, "r²SCAN against r²SCAN+rVV10": {"on_each_member's_sign": {"agree": 4, "disagree": 0}, "on_each_pair's_order": {"agree": 6, "disagree": 0}, "mean_difference": 1.25, "mean_absolute_difference_as_percent_of_the_mean_size": 0.5, "mean_absolute_difference_in_changes_between_members_as_percent_of_their_mean_size": 3.8}, "PBEsol against r²SCAN+rVV10": {"on_each_member's_sign": {"agree": 4, "disagree": 0}, "on_each_pair's_order": {"agree": 5, "disagree": 0, "too_close_to_tell": 1}, "mean_difference": -23.0, "mean_absolute_difference_as_percent_of_the_mean_size": 10.0, "mean_absolute_difference_in_changes_between_members_as_percent_of_their_mean_size": 5.8}, "LDA against r²SCAN+rVV10": {"on_each_member's_sign": {"agree": 4, "disagree": 0}, "on_each_pair's_order": {"agree": 4, "disagree": 1, "too_close_to_tell": 1}, "mean_difference": -13.2, "mean_absolute_difference_as_percent_of_the_mean_size": 5.7, "mean_absolute_difference_in_changes_between_members_as_percent_of_their_mean_size": 9.6}}}]}